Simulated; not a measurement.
{"formula": "C16H10I2O2", "space_group": "C2/c", "property": "effective masses", "method": {"name": "r²SCAN+rVV10 without spin–orbit coupling or phonons, as the bare bands' conductivity masses, averaged over each edge's carriers at 300 K", "program": "The DFT code and BoltzTraP2 26.3.1"}, "notes": ["A carrier's mass is the harmonic mean over directions.", "The distance to the next band is the least at one k-point, among the states within 0.1 eV of the edge.", "A density-of-states mass gives the effective density of states at 300 K, and can lie under the conductivity mass where a band isn't parabolic.", "Spin–orbit coupling on its heavy atoms can change the masses markedly.", "Values are capped at 50 mₑ. A heavier mass is only rough, and the interpolation's noise can make it far too light.", "Coordinates of k are in the reciprocal axes of the conventional cell.", "The remaining notes are on the crystal's structure and ground state.", "In a crystal of molecules, the gap in r²SCAN+rVV10 was typically 35 to 45% narrower than by G₀W₀ in our tests."], "caution": "Some of these results are doubtful; see the notes after them.", "values": {"electron_mass_mₑ": 1.5, "electron_masses_by_direction_mₑ": {"along b": 0.74, "at 3° from c": 1.5, "at 3° from the normal to the bc plane": 26}, "electron_density_of_states_mass_mₑ": 2.4, "effective_density_of_conduction_states_at_300_K_per_cm3": 9.3e+19, "conduction_bottom_at": "zone-boundary point k = (1, 0, 0)", "distance_to_the_next_conduction_band_eV": 0.03, "hole_mass_mₑ": 12, "hole_masses_by_direction_mₑ": {"along b": 5.8, "at 10° from the normal to the ab plane": 17, "at 10° from a": "over 50"}, "hole_density_of_states_mass_mₑ": 11, "effective_density_of_valence_states_at_300_K_per_cm3": 8.9e+20, "valence_top_at": "zone-boundary point k = (1, 0, 0)", "distance_to_the_next_valence_band_eV": 0.0}, "structure": {"cell": {"a": 14.956, "b": 7.084, "c": 14.028, "beta": 92.09}, "sites": [["C", "8f", 0.0159, 0.0661, 0.2949], ["C", "8f", 0.027, 0.2431, 0.354], ["C", "8f", 0.1181, 0.3116, 0.377], ["C", "8f", 0.1327, 0.4254, 0.4577], ["C", "8f", 0.1889, 0.2702, 0.318], ["C", "8f", 0.2171, 0.4987, 0.4785], ["C", "8f", 0.213, 0.0397, 0.5814], ["C", "8f", 0.2271, 0.1543, 0.6612], ["H", "8f", 0.0783, 0.4535, 0.5046], ["H", "8f", 0.1471, 0.0187, 0.0654], ["H", "8f", 0.1775, 0.1828, 0.2553], ["H", "8f", 0.1722, 0.1863, 0.707], ["H", "8f", 0.2283, 0.4154, 0.0418], ["O", "8f", 0.0401, 0.3191, 0.1172], ["I", "8f", 0.0483, 0.1758, 0.8749]], "relaxed_in": "r²SCAN+rVV10", "starting_structure": "a measured one from the Crystallography Open Database"}, "ground_state": {"method": "r²SCAN+rVV10", "program": "dft", "energy_above_hull_meV_per_atom": 271, "magnetic_order": "none"}, "notes_on_the_results": {"notes": ["Holes, whose edge lies at the zone-boundary point k = (1, 0, 0): 5.84 mₑ along b, 16.7 at 10° from the normal to the ab plane and 83 at 10° from a, with a harmonic mean of 12.3. Their density-of-states mass, with all bands and valleys, is 10.8 mₑ. At the edge's own wavevector, the next band lies 0.03 eV lower. Among the states within 0.1 eV of the edge, that vertical distance falls to zero.", "The remaining notes are on the crystal's structure and ground state.", "Its volume ends 6% smaller than in the measured structure from which it began. The calculation leaves out thermal and zero-point expansion."], "on_the_method": {"known_error": "We have no test on crystals of molecules or on bands as narrow as its holes', whose masses depend strongly on the functional, and whose real carriers often hop as small polarons."}}, "run_times": {"this_property": ["r²SCAN+rVV10 single point with band energies, 6 runs (60 atoms, 16 k-points): from 8 s (bands at 12 k-points) to 3.1 min (bands at 320 k-points) on 16 vCPUs, summing to 6.6 min.", "BoltzTraP2, band interpolation and Boltzmann transport (60 atoms, 8 bands, 436 irreducible k-points): 14 s on 4 vCPUs (Intel Xeon).", "Together these used 1.8 vCPU-hours."]}}